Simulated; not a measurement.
{"material": "amorphous Si₆₈Al₂₃Ca₉ oxide", "family": "silicate glasses and oxynitrides", "design": {"base": "Si", "second": "Al", "second_percent": 23, "third": "Ca", "third_percent": 9, "fourth": null, "fourth_percent": 0, "nitrogen": 0}, "nominal_atomic_percent": {"Al": 8.23, "Ca": 3.22, "O": 64.22, "Si": 24.33}, "method": "One cell of this glass, which learned potentials quenched from the melt and DFT then relaxed. One cell's values scatter about the glass's. Springs kept the hot anions from pairing. So fast a quench leaves more disorder than a real glass has, and the composition may really crystallise or unmix. VASP then calculated the cells in r²SCAN+rVV10 at one k-point, without spin. A cell counts as relaxed if no force is over 0.15 eV/Å. A learned potential proposes how the ions follow a strain or a field, and directions in which it slides are pinned. That can leave one cell's modulus a fifth too high. The moduli are Voigt's averages, an upper bound. Neighbours are counted within 1.32 times the cation's usual distance to its three nearest anions, and their means are over the cations. The mean bond length averages each kind of bond's median. The formation energy is from the elements' crystals and molecules, whose runs had their own cutoff and k-meshes, with no correction. The electrons' responses are plain r²SCAN's. The spectrum is of independent electrons on a finer mesh, with the empty bands raised by HSE06's shift. Tauc's line is fitted where α is 30,000 to 200,000 per cm, and no gap is given where it ends well below the cells' lowest transitions. The index is at 633 nm, from ε∞ in a finite field, with that spectrum's dispersion.", "check_against_measurements": {"summary": "Against measurements on dense films and bulk glasses of oxides and oxynitrides, this method's mean error, and its root-mean-square error in a change, were: density 1% low and 5% (45 cases); Young's modulus 18% low and 21% (29 cases); index 1% high and 3% (34 cases); dielectric constant κ 3% low and 37% (76 cases); Tauc gap 13% low and 23% (31 cases, and 1 with no value). Over amorphous materials of all sorts, they were 1% high and 2% for 50 bond lengths, and 1% high and 13% for 53 coordination numbers. No formation energy or thermal conductivity was compared.", "properties": {"density": {"bar": "met", "least_change_taken_as_resolved": "12%"}, "Young's modulus": {"bar": "missed, with an error in a change of 21% (23% among films), against a bar of 11% and 64% for predicting no change", "least_change_taken_as_resolved": "26%"}, "refractive index": {"bar": "missed, with an error in a change of 4.1% among films, against a bar of 3.5% and 19% for predicting no change", "least_change_taken_as_resolved": "7%"}, "dielectric constant κ": {"bar": "missed, with an error in a change of 37% (45% among films), against a bar of 15% and 90% for predicting no change", "least_change_taken_as_resolved": "45%"}, "Tauc gap": {"bar": "missed, with an error in a change of 23%, against a bar of 9% and 39% for predicting no change", "least_change_taken_as_resolved": "26%"}, "mean bond length": {"bar": "missed, with an error in a change of 2.7% among films, against a bar of 2% and 22% for predicting no change", "least_change_taken_as_resolved": "4%"}, "mean coordination number": {"bar": "missed, with an error in a change of 13% (15% among films), against a bar of 10% and 69% for predicting no change", "least_change_taken_as_resolved": "17%"}}}, "atoms_in_the_cell": {"Al": 8, "Ca": 3, "O": 63, "Si": 24}, "density_g_per_cm3": 2.442, "youngs_modulus_gpa": 71.638, "mean_coordination": 4.171, "mean_bond_length_angstrom": 1.757, "formation_energy_ev_per_atom": -3.051, "static_dielectric_constant": 4.925, "refractive_index": 1.521, "tauc_gap_ev": 6.988, "bulk_modulus_gpa": 43.588, "shear_modulus_gpa": 29.214, "electronic_dielectric_constant": 2.285, "hse06_gap_between_levels_at_gamma_ev": 5.112, "failures": [], "structure_from_the_learned_potential": {"cubic_cell_side_angstrom": 11.186, "positions_angstrom": {"Al": [[2.626, 3.894, 1.309], [5.605, 10.027, 7.775], [1.641, 7.131, 1.064], [10.467, 8.042, 3.0], [5.26, 2.726, 1.735], [3.708, 6.032, 7.729], [6.418, 3.002, 5.968], [8.768, 4.334, 1.479]], "Ca": [[11.184, 2.944, 2.904], [5.172, 4.244, 9.734], [10.81, 10.619, 5.556]], "O": [[2.938, 6.117, 4.145], [5.066, 6.24, 6.636], [6.803, 10.988, 6.993], [1.119, 3.09, 0.75], [4.397, 1.233, 2.513], [6.148, 10.867, 3.864], [2.729, 8.742, 4.546], [7.95, 4.934, 2.858], [9.566, 7.15, 4.166], [2.374, 3.774, 3.067], [6.067, 8.566, 8.578], [1.142, 4.605, 5.279], [9.634, 8.126, 1.515], [3.047, 1.805, 7.077], [6.681, 1.978, 1.146], [0.54, 1.077, 7.296], [3.552, 0.67, 0.072], [9.126, 7.103, 10.356], [2.136, 10.901, 2.174], [4.296, 6.562, 9.281], [3.254, 7.632, 1.216], [11.008, 0.056, 1.128], [5.918, 6.437, 3.968], [1.037, 7.356, 2.77], [7.971, 4.731, 0.007], [9.585, 8.95, 6.143], [10.767, 0.836, 9.765], [9.113, 2.616, 1.824], [0.311, 0.963, 3.645], [2.039, 10.528, 6.401], [4.524, 9.923, 1.565], [9.331, 0.476, 7.565], [8.262, 0.187, 2.513], [2.285, 0.111, 8.985], [5.382, 3.119, 7.365], [2.167, 6.406, 7.148], [4.447, 9.48, 6.55], [0.746, 7.162, 5.29], [4.156, 3.498, 0.596], [5.549, 2.035, 4.8], [7.849, 2.276, 6.505], [3.6, 3.873, 5.526], [6.708, 4.628, 5.238], [0.022, 4.661, 9.9], [0.46, 7.652, 11.131], [10.921, 5.409, 7.303], [10.46, 4.843, 1.334], [4.869, 11.09, 8.983], [8.678, 0.67, 0.035], [10.252, 2.953, 8.203], [7.987, 9.103, 4.032], [6.697, 6.176, 9.593], [11.143, 9.663, 3.351], [3.707, 11.181, 4.628], [5.543, 8.0, 11.126], [8.556, 0.258, 5.069], [5.469, 4.001, 2.874], [3.411, 9.398, 10.455], [1.788, 5.388, 0.668], [8.838, 5.054, 8.751], [3.396, 4.295, 8.184], [9.954, 9.602, 10.505], [7.505, 7.217, 5.928]], "Si": [[10.11, 11.136, 10.965], [6.529, 4.977, 3.54], [8.147, 1.361, 1.398], [8.222, 5.823, 10.035], [8.039, 0.692, 6.587], [6.238, 6.303, 5.581], [4.998, 0.753, 4.078], [3.58, 0.049, 1.575], [8.704, 8.088, 5.16], [10.333, 4.524, 8.517], [2.066, 0.589, 7.472], [3.805, 3.233, 7.028], [3.584, 10.915, 9.888], [1.921, 7.393, 4.192], [5.642, 7.443, 9.59], [3.31, 9.894, 5.543], [10.099, 8.123, 11.183], [7.747, 10.665, 3.869], [0.531, 10.979, 2.574], [0.906, 5.904, 6.321], [0.418, 4.49, 0.255], [2.579, 4.558, 4.475], [4.205, 8.692, 0.523], [10.463, 1.369, 8.285]]}}, "structure_relaxed_by_dft": {"cubic_cell_side_angstrom": 11.112, "positions_angstrom": {"Al": [[2.573, 3.834, 1.274], [5.584, 9.965, 7.715], [1.638, 7.08, 1.013], [10.395, 7.965, 2.981], [5.201, 2.742, 1.754], [3.659, 5.986, 7.736], [6.411, 3.009, 5.904], [8.684, 4.327, 1.481]], "Ca": [[11.087, 3.0, 3.01], [5.152, 4.212, 9.711], [10.775, 10.501, 5.539]], "O": [[2.944, 6.064, 4.09], [5.012, 6.194, 6.65], [6.743, 10.962, 6.924], [1.054, 3.047, 0.739], [4.363, 1.237, 2.502], [6.122, 10.765, 3.853], [2.777, 8.698, 4.434], [7.817, 5.001, 2.789], [9.533, 7.039, 4.164], [2.346, 3.716, 3.031], [6.051, 8.519, 8.539], [1.109, 4.596, 5.2], [9.565, 8.059, 1.495], [3.063, 1.749, 7.056], [6.632, 1.996, 1.202], [0.548, 1.041, 7.211], [3.514, 0.658, 0.075], [9.067, 7.026, 10.264], [2.114, 10.828, 2.19], [4.236, 6.543, 9.28], [3.258, 7.546, 1.242], [10.925, 0.03, 1.119], [5.824, 6.488, 3.985], [1.031, 7.296, 2.714], [7.911, 4.641, 11.087], [9.548, 8.853, 6.149], [10.735, 0.847, 9.699], [9.045, 2.629, 1.898], [0.28, 0.979, 3.638], [2.047, 10.399, 6.356], [4.506, 9.859, 1.599], [9.265, 0.459, 7.536], [8.225, 0.149, 2.471], [2.241, 0.046, 8.934], [5.382, 3.086, 7.305], [2.128, 6.336, 7.131], [4.466, 9.376, 6.48], [0.789, 7.176, 5.239], [4.109, 3.452, 0.57], [5.578, 2.061, 4.701], [7.863, 2.288, 6.396], [3.558, 3.82, 5.5], [6.642, 4.639, 5.188], [11.097, 4.649, 9.81], [0.469, 7.643, 11.012], [10.797, 5.406, 7.204], [10.366, 4.852, 1.328], [4.829, 11.016, 8.913], [8.63, 0.749, 0.02], [10.219, 2.935, 8.09], [7.971, 8.992, 4.006], [6.63, 6.117, 9.529], [11.063, 9.587, 3.346], [3.701, 0.038, 4.632], [5.562, 7.949, 11.098], [8.537, 0.218, 5.027], [5.334, 4.071, 2.846], [3.411, 9.303, 10.413], [1.763, 5.339, 0.632], [8.731, 4.986, 8.643], [3.385, 4.239, 8.168], [9.826, 9.554, 10.412], [7.467, 7.161, 5.941]], "Si": [[10.035, 11.081, 10.881], [6.412, 5.036, 3.501], [8.102, 1.377, 1.418], [8.154, 5.754, 9.944], [8.009, 0.698, 6.522], [6.175, 6.292, 5.588], [4.996, 0.757, 4.044], [3.549, 0.052, 1.581], [8.675, 7.99, 5.16], [10.243, 4.502, 8.416], [2.066, 0.538, 7.42], [3.796, 3.188, 7.0], [3.552, 10.818, 9.832], [1.947, 7.355, 4.109], [5.606, 7.404, 9.552], [3.327, 9.814, 5.483], [10.021, 8.074, 11.081], [7.72, 10.553, 3.83], [0.509, 10.917, 2.572], [0.882, 5.896, 6.252], [0.377, 4.456, 0.24], [2.569, 4.515, 4.428], [4.21, 8.618, 0.567], [10.416, 1.356, 8.216]]}}, "run_times": ["melt and quench on the learned potential PET-MAD-S 1.6 (with VASP's single points, to correct its pressure), 6 runs (98 to 100 atoms): 5,400 to 10,472 s each on 4 vCPUs (AMD EPYC, Intel Xeon).", "r²SCAN+rVV10 relaxation in VASP, 6 runs (98 to 100 atoms): 265 to 1,261 s each on 16 vCPUs (AMD EPYC).", "r²SCAN response to a field in VASP, 4 runs (98 to 100 atoms): 723 to 1,769 s each on 16 vCPUs (AMD EPYC, Intel Xeon).", "r²SCAN+rVV10 force constants in VASP, 4 runs (98 to 100 atoms): 626 to 726 s each on 16 vCPUs (AMD EPYC, Intel Xeon).", "r²SCAN+rVV10 elastic constants in VASP, 6 runs (98 to 100 atoms): 734 to 1,956 s each on 16 vCPUs (AMD EPYC, Intel Xeon).", "HSE06 levels in VASP, 4 runs (98 to 100 atoms): 108 to 182 s each on 16 vCPUs (AMD EPYC, Intel Xeon).", "r²SCAN optical spectrum in VASP, 4 runs (98 to 100 atoms): 353 to 543 s each on 16 vCPUs (AMD EPYC, Intel Xeon).", "r²SCAN response to a field in VASP (again, by damped steps, as the Born charges had missed their sum rule), 2 runs (98 atoms): 1,464 to 1,921 s each on 16 vCPUs (Intel Xeon)."]}